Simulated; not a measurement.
{"what": "the Si 2p and O 1s XPS lines at a defect", "defect": "a vacancy of O", "place": "1.4 Å into the amorphous SiO₂ from interface 1, β-Ga₂O₃(-201) under amorphous SiO₂", "stack": "amorphous SiO₂ on β-Ga₂O₃(-201)", "model": "The clean cell has 249 atoms and is 10.6 × 10.6 Å in the plane. It repeats 14 Å of β-Ga₂O₃ and 13 Å of amorphous SiO₂, with no vacuum. The periodic stack has 14 Å of β-Ga₂O₃(-201), at its own lattice, and 13 Å of amorphous SiO₂, with two abrupt interfaces and no hydrogen. The glass was melted and quenched between the crystal's faces, with springs to keep the crystal whole, on the learned potential NEP89, and then annealed on the learned potential PET-MAD, while a restraint kept the layers from polarising along the normal. This one was chosen from 8 that r²SCAN relaxed, by their energies, gaps, built-in fields and odd coordinations. r²SCAN aged it by keeping whichever of 210 local disturbances lowered it, and relaxed its atoms and its period. In r²SCAN its highest filled orbital is a tail state, mostly on one O atom. It is one model of many possible local structures. In HSE06 the clean stack has filled states on O up to 0.4 eV over the crystal's valence edge, which can take a hole from a defect.", "method": "XPS binding energies by ΔSCF in VASP 6.6.1, with plane waves to 420 eV and PAW potentials, in the screened hybrid HSE06, the meta-GGA r²SCAN and the GGA PBEsol, each self-consistent. A binding energy is the total energy with one core electron taken from one atom, less the ground state's, with the atoms held. The valence electrons relax about the hole. The hole is spherical and has no spin, and the other core electrons are frozen, so there are no multiplets, spin–orbit splittings, satellites or widths. The structures were relaxed beforehand in our DFT code's HSE06. The runs have the one k-point (¼, ¼, ¼). The electron leaves the cell, and the hole's periodic images are removed by this study's own solution of Komsa and Pasquarello's model, with the layers' calculated optical permittivities. That leaves a lone hole at its nearest interface, with the thick layer on each side going on for ever, and with any layer of under 8.5 Å between them as it is. No layer has free carriers. The defect has the lowest form that a search found near its site, from starts that were built by rule or proposed by learned potentials. It's named as it was built, and its bonds show what it became. Only a few of the added and near atoms have a hole. Most near ones were picked for a bond to an added atom or for the largest change of their potential in our DFT code, so they aren't typical. Each charge has the spin that a search for lower electronic states found in our DFT code, and keeps it with the hole. Of the charges that stayed at the defect, those given are up to three that HSE06 has lowest as the Fermi level crosses the upper half of the gap of β-Ga₂O₃, with the one at its top, and the neutral one of a bare O vacancy. None under −4 was tried, and those over +4 only for some impurities and added protons. The defect's own images are removed by that model too, with static permittivities, and its cell is lined up with the clean stack at the far atoms. The PAW files are Ga_d, O and Si_GW. VASP's warning from BRMIX comes once, as a charged cell's run starts from neutral atoms' densities, and is harmless there. Where mixing didn't settle, a run went on by direct minimisation, and any error from FEXCP is that first try's.", "known_errors": "Against measurements, this study's HSE06 values (r²SCAN's at metals) were off on average by 0.32 eV (28.4%) in 55 shifts of atoms at interfaces or defects (with the right sign in 50 of the 51 of 0.3 eV or more), 0.33 eV (12.1%) in 16 shifts between layers (with the right sign in 16 of the 16 of 0.3 eV or more) and 0.42 eV (42% of a typical shift of 1 eV) in 38 lines counted from another element's or from a metal's Fermi level. Our marks are 25% with nine right signs in ten for each of the first two groups, and 0.5 eV for the third. By those, the first misses. Without GeO₂'s values, whose miss led us to change Ge's PAW file, the first group was 0.29 eV (26.6%) off, and the first misses. 49 more measured values have no calculated one. A measured peak's assignment to a bonding is itself often inferred, and some were measured on another shell, as Ga's and Ge's 3d. Of the shifts in the first two groups, Si's 36 were 0.20 eV (10.8%) off; O's 12 were 0.50 eV (32.1%) off. As a test of the frozen core, HSE06's shifts between gas molecules were set against all-electron ΔSCF in PySCF: Si 2p was, on average over 5 shifts, 0.26 eV (12%) too large; O 1s was, on average over 15 shifts, 0.02 eV (1%) off. In r²SCAN, a cell of twice the area moved six shifts in three clean stacks by up to 0.04 eV (4% of a shift of 1 eV), and a 4 × 4 mesh of k-points by up to 0.01. A shift between two layers includes this model's interface dipole. Its error can only be judged from the band offsets, which have the functional's own error too. In our DFT code's HSE06 its barrier for holes from β-Ga₂O₃ into amorphous SiO₂, as a mean over its interfaces, is 0.39 eV (39%) under the median of 3 laboratories' measurements, which span 0.8 eV. Over this study's defects the size checks average 0.02, 0.03 and 0.07 eV at charges 0, ±1 and ±2 (about 9, 3 and 6% of the initial-state changes), though far-reaching forms have none. At ±3 and ±4, where few have one, the correction for the defect's images averages 0.4 eV (25%). No higher charge has one, so those are the least sure. ", "notes": ["With the defect in charge +2, Si174 lies 1.7 Å from its own site in the clean stack; 4 bonds beyond the defect's own atoms have formed or broken, so the changes include a rearrangement of the stack."], "conventions": "A shift is positive where the binding energy is higher, and counts from a layer's mean line in the clean stack: Si 2p from that of the amorphous SiO₂ and O 1s from that of the β-Ga₂O₃. A mean line is that of the layer's regular inner atoms, with their mean initial state and the mean screening of up to three of them. A shift's initial-state part is that of the core's Kohn–Sham level in the ground state, and its final-state part is the rest, which comes from how the hole is screened. Each binding energy is calculated as a difference from the same line in a gas, and put on an absolute scale by the measured Si 2p at 107.3 eV in SiH₄ (as given in Ozaki, arXiv:1607.05544, 2016) and O 1s at 539.9 eV in H₂O (as given in Huang, J. Chem. Theory Comput., 20, 7990, 2024). A shift uses no measured value. The valence edge of β-Ga₂O₃ is its bulk's, at the layer's middle in the clean stack, in each functional's own bands, and a crystal's includes spin–orbit coupling. Its distance from this cell's last filled level is our DFT code's, with r²SCAN's for PBEsol. A measurement from the Fermi level is higher by that level's height over the edge. An IAO charge is an atom's charge in our DFT code's intrinsic atomic orbitals, in HSE06, without the hole. Atoms keep their numbers in the clean stack. A depth counts from the plane that divides two layers, which an interface's own atoms can lie on either side of. Interface 1 is β-Ga₂O₃(-201) under amorphous SiO₂. Interface 2 is β-Ga₂O₃(-201) over amorphous SiO₂. Added atoms follow the last. A change is an atom's binding energy with the defect, less its own in the clean stack. Places in Å count from the defect's centre, with z across the layers. In the model of the images the defect is three Gaussian charges of either sign, at that centre and 4 Å above and below it, which add up to its own and are fitted to the far atoms' levels. A size check is what a cell of twice the area, relaxed again, would add to a line's initial-state part, going by the potential at that atom in our DFT code's HSE06. The values don't include it.", "mean_lines_of_the_clean_stack": [{"line": "O 1s", "layer": "β-Ga₂O₃", "inner_atoms": 58, "of_which_a_hole_counts_in_the_mean": 3, "shift_eV": "the zero", "O 1s binding energy from the valence edge of β-Ga₂O₃, eV": {"HSE06": 527.84, "r²SCAN": 528.67, "PBEsol": 529.0}, "standard_deviation_of_their_initial_state_shifts_in_PBEsol_eV": 0.23, "slope_of_the_layer's_initial_state_shifts_along_z_in_PBEsol_eV_per_nm": -0.08, "part of the line that is screening by the other layers, in the continuum model, eV": 0.04}, {"line": "Si 2p", "layer": "amorphous SiO₂", "inner_atoms": 17, "of_which_a_hole_counts_in_the_mean": 3, "shift_eV": "the zero", "Si 2p binding energy from the valence edge of β-Ga₂O₃, eV": {"HSE06": 100.31, "r²SCAN": 101.1, "PBEsol": 101.11}, "standard_deviation_of_their_initial_state_shifts_in_PBEsol_eV": 0.14, "slope_of_the_layer's_initial_state_shifts_along_z_in_PBEsol_eV_per_nm": -0.15, "part of the line that is screening by the other layers, in the continuum model, eV": -0.08}, {"line": "O 1s", "layer": "amorphous SiO₂", "inner_atoms": 39, "of_which_a_hole_counts_in_the_mean": 3, "shift_eV": {"HSE06": 1.44, "r²SCAN": 1.46, "PBEsol": 1.38}, "O 1s binding energy from the valence edge of β-Ga₂O₃, eV": {"HSE06": 529.28, "r²SCAN": 530.13, "PBEsol": 530.38}, "standard_deviation_of_their_initial_state_shifts_in_PBEsol_eV": 0.19, "slope_of_the_layer's_initial_state_shifts_along_z_in_PBEsol_eV_per_nm": -0.15, "part of the line that is screening by the other layers, in the continuum model, eV": -0.08}], "the_same_atoms_in_the_clean_stack": [{"atom": "Si174", "place": "2.3 Å into the amorphous SiO₂ from interface 1", "bonds_angstrom": {"O189": 1.604, "O222": 1.609, "O206": 1.624, "O220": 1.664}, "iao_charge": 1.84, "Si 2p shift, eV": {"HSE06": 0.34, "r²SCAN": 0.32, "PBEsol": 0.3}, "parts_of_PBEsol's_shift_eV": {"initial_state": 0.48, "final_state": -0.18}}, {"atom": "Si165", "place": "0.7 Å into the amorphous SiO₂ from interface 1", "bonds_angstrom": {"O227": 1.63, "O189": 1.637, "O235": 1.638, "O124": 1.663}, "iao_charge": 1.83, "Si 2p shift, eV": {"HSE06": 0.15, "r²SCAN": 0.14, "PBEsol": 0.13}, "parts_of_PBEsol's_shift_eV": {"initial_state": 0.47, "final_state": -0.34}}, {"atom": "O197", "place": "4.2 Å into the amorphous SiO₂ from interface 1", "bonds_angstrom": {"Si156": 1.623, "Si155": 1.628}, "bond_angles_degrees": [160], "iao_charge": -0.92, "O 1s shift, eV": {"HSE06": 1.58, "r²SCAN": 1.61, "PBEsol": 1.5}, "parts_of_PBEsol's_shift_eV": {"initial_state": 0.09, "final_state": 1.41}}], "with_the_defect": [{"charge": "+2", "net_spin_moment_mu_B": 0, "Fermi levels at which our DFT code's HSE06 has it lowest of the charges that stayed at the defect, in eV over the valence edge of β-Ga₂O₃ where that layer comes nearest, in a gap of 4.19 eV": [0.0, 3.28], "place": "1.3 Å into the amorphous SiO₂ from interface 1", "new_bonds_angstrom": {"Ga50–O129": 2.13, "Ga59–O104": 2.06, "O142–Si165": 1.73, "Si174–O197": 1.79}, "broken_bonds_angstrom": {"Ga46–O142": 2.58, "Ga59–O220": 4.51}, "atoms_with_a_hole": [{"atom": "Si174", "which": "3.3 Å from the defect's centre", "place": "3.6 Å into the amorphous SiO₂ from interface 1", "bonds_angstrom": {"O220": 1.568, "O206": 1.582, "O222": 1.626, "O197": 1.787}, "iao_charge": 1.84, "Si 2p shift, eV": {"HSE06": 1.45, "r²SCAN": 1.4, "PBEsol": 1.35}, "parts_of_PBEsol's_shift_eV": {"initial_state": 1.39, "final_state": -0.04}, "change_eV": {"HSE06": 1.1, "r²SCAN": 1.08, "PBEsol": 1.05}, "parts_of_PBEsol's_change_eV": {"initial_state": 0.91, "final_state": 0.14}}, {"atom": "Si165", "which": "2.9 Å from the defect's centre", "place": "0.3 Å into the amorphous SiO₂ from interface 1", "bonds_angstrom": {"O227": 1.612, "O235": 1.616, "O124": 1.644, "O142": 1.729}, "iao_charge": 1.81, "Si 2p shift, eV": {"HSE06": 1.0, "r²SCAN": 0.95, "PBEsol": 0.89}, "parts_of_PBEsol's_shift_eV": {"initial_state": 1.37, "final_state": -0.48}, "change_eV": {"HSE06": 0.85, "r²SCAN": 0.82, "PBEsol": 0.77}, "parts_of_PBEsol's_change_eV": {"initial_state": 0.9, "final_state": -0.13}}, {"atom": "O197", "which": "4.8 Å from the defect's centre", "place": "4.2 Å into the amorphous SiO₂ from interface 1", "bonds_angstrom": {"Si155": 1.766, "Si174": 1.787, "Si156": 1.793}, "bond_angles_degrees": [86, 124, 150], "iao_charge": -0.85, "O 1s shift, eV": {"HSE06": 4.2, "r²SCAN": 4.17, "PBEsol": 3.98}, "parts_of_PBEsol's_shift_eV": {"initial_state": 2.84, "final_state": 1.14}, "change_eV": {"HSE06": 2.62, "r²SCAN": 2.56, "PBEsol": 2.47}, "parts_of_PBEsol's_change_eV": {"initial_state": 2.75, "final_state": -0.28}}], "near_atoms_angstrom": {"O227": [2.14, -1.47, -0.02], "O222": [-2.29, -0.97, 1.05], "Si165": [2.63, -0.36, -1.08], "O235": [2.75, 1.13, -0.48], "O203": [-0.59, 3.02, -0.03], "O124": [1.8, -0.35, -2.5], "O137": [-1.3, 0.41, -2.82], "Si174": [-2.48, 0.15, 2.21], "O206": [-1.31, 0.45, 3.24], "O125": [-0.71, -2.4, -2.73], "O220": [-3.1, 1.49, 1.68], "Si181": [2.58, -2.76, 0.89], "O138": [0.87, 2.42, -2.94], "Ga58": [-0.11, 3.51, -1.72], "O187": [2.75, 0.24, 2.85], "Ga53": [0.22, 0.96, -3.86], "Si171": [-0.57, 3.84, 1.32], "O197": [-3.77, -0.87, 2.89]}, "PBEsol's initial-state changes of the near atoms' lines, with no hole, eV": {"O227 1s": 1.02, "O222 1s": 1.26, "Si165 2p": 0.9, "O235 1s": 0.99, "O203 1s": 0.44, "O124 1s": 0.94, "O137 1s": 0.94, "Si174 2p": 0.91, "O206 1s": 1.11, "O125 1s": 0.75, "O220 1s": -0.12, "Si181 2p": 0.79, "O138 1s": 0.67, "Ga58 2p": 0.58, "O187 1s": 0.7, "Ga53 2p": 0.79, "Si171 2p": 0.52}}, {"charge": "0", "net_spin_moment_mu_B": 0, "Fermi levels at which our DFT code's HSE06 has it lowest of the charges that stayed at the defect, in eV over the valence edge of β-Ga₂O₃ where that layer comes nearest, in a gap of 4.19 eV": [3.29, 4.19], "place": "1.3 Å into the amorphous SiO₂ from interface 1", "new_bonds_angstrom": {"O142–Si165": 1.74, "Si174–Si182": 2.28}, "broken_bonds_angstrom": {"Ga46–O142": 2.45, "Si182–O220": 2.95}, "atoms_with_a_hole": [{"atom": "Si174", "which": "2.6 Å from the defect's centre", "place": "2.5 Å into the amorphous SiO₂ from interface 1", "bonds_angstrom": {"O220": 1.602, "O222": 1.634, "O206": 1.644, "Si182": 2.277}, "iao_charge": 1.41, "Si 2p shift, eV": {"HSE06": -1.92, "r²SCAN": -1.97, "PBEsol": -1.82}, "parts_of_PBEsol's_shift_eV": {"initial_state": -1.27, "final_state": -0.55}, "change_eV": {"HSE06": -2.26, "r²SCAN": -2.29, "PBEsol": -2.12}, "parts_of_PBEsol's_change_eV": {"initial_state": -1.74, "final_state": -0.38}, "size_check_eV": -0.11}, {"atom": "Si165", "which": "2.9 Å from the defect's centre", "place": "0.3 Å into the amorphous SiO₂ from interface 1", "bonds_angstrom": {"O227": 1.604, "O235": 1.614, "O124": 1.647, "O142": 1.739}, "iao_charge": 1.81, "Si 2p shift, eV": {"HSE06": 0.38, "r²SCAN": 0.35, "PBEsol": 0.32}, "parts_of_PBEsol's_shift_eV": {"initial_state": 0.77, "final_state": -0.45}, "change_eV": {"HSE06": 0.23, "r²SCAN": 0.21, "PBEsol": 0.2}, "parts_of_PBEsol's_change_eV": {"initial_state": 0.3, "final_state": -0.1}, "size_check_eV": 0.05}, {"atom": "O197", "which": "5.5 Å from the defect's centre", "place": "4.3 Å into the amorphous SiO₂ from interface 1", "bonds_angstrom": {"Si155": 1.616, "Si156": 1.617}, "bond_angles_degrees": [165], "iao_charge": -0.92, "O 1s shift, eV": {"HSE06": 1.37, "r²SCAN": 1.39, "PBEsol": 1.29}, "parts_of_PBEsol's_shift_eV": {"initial_state": -0.13, "final_state": 1.42}, "change_eV": {"HSE06": -0.21, "r²SCAN": -0.21, "PBEsol": -0.21}, "parts_of_PBEsol's_change_eV": {"initial_state": -0.22, "final_state": 0.01}, "size_check_eV": -0.08}], "near_atoms_angstrom": {"O220": [-1.55, 0.88, -0.25], "Si174": [-2.24, 0.55, 1.16], "O227": [2.2, -1.47, -0.02], "Si165": [2.66, -0.36, -1.08], "O235": [2.71, 1.14, -0.46], "O206": [-1.36, 0.73, 2.54], "O222": [-2.66, -1.03, 1.05], "O124": [1.83, -0.35, -2.5], "O137": [-1.2, 0.39, -2.86], "Ga59": [-2.21, 1.57, -1.8], "O203": [-0.7, 3.47, -0.1], "O125": [-0.67, -2.4, -2.75], "O187": [2.49, 0.29, 2.77], "Si181": [2.56, -2.72, 0.96], "O138": [0.98, 2.44, -2.93], "Ga53": [0.28, 0.97, -3.82], "Ga58": [-0.02, 3.59, -1.77], "O197": [-4.46, -1.07, 3.01]}, "PBEsol's initial-state changes of the near atoms' lines, with no hole, eV": {"O220 1s": -2.06, "Si174 2p": -1.74, "O227 1s": 0.35, "Si165 2p": 0.3, "O235 1s": 0.32, "O206 1s": -0.56, "O222 1s": -0.7, "O124 1s": 0.29, "O137 1s": -0.39, "Ga59 2p": -0.76, "O203 1s": -0.41, "O125 1s": 0.16, "O187 1s": -0.07, "Si181 2p": 0.07, "O138 1s": 0.08, "Ga53 2p": -0.01, "Ga58 2p": 0.0}}], "agreement_of_the_functionals_on_the_changes": {"margin": 0.1, "all methods": {"on_each_atom's_sign": {"agree": 6, "disagree": 0}, "on_each_pair's_order": {"agree": 15, "disagree": 0}}, "r²SCAN against HSE06": {"on_each_atom's_sign": {"agree": 6, "disagree": 0}, "on_each_pair's_order": {"agree": 15, "disagree": 0}, "mean_difference": -0.0267, "mean_absolute_difference_as_percent_of_the_mean_size": 2.2, "mean_absolute_difference_in_changes_between_atoms_as_percent_of_their_mean_size": 1.2}, "PBEsol against HSE06": {"on_each_atom's_sign": {"agree": 6, "disagree": 0}, "on_each_pair's_order": {"agree": 15, "disagree": 0}, "mean_difference": -0.0283, "mean_absolute_difference_as_percent_of_the_mean_size": 6.2, "mean_absolute_difference_in_changes_between_atoms_as_percent_of_their_mean_size": 5.9}}, "median minutes for one hole on 32 CPUs, with each functional starting from the last one's orbitals": {"PBEsol": 5.3, "r²SCAN": 4.8, "HSE06": 39.7}, "run_times": ["single points of the ground state in VASP, in PBEsol, then r²SCAN, then HSE06, 3 runs (248 to 249 atoms): 2,989 to 5,332 s each on 32 vCPUs (AMD EPYC).", "single points with a core hole in VASP, in PBEsol, then r²SCAN, then HSE06, 18 runs (248 to 249 atoms): 1,901 to 4,061 s each on 32 vCPUs (AMD EPYC, Intel Xeon)."]}